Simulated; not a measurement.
{"material": "TiSb₂ on Ge(001)", "family": "metallic compounds on silicon and germanium", "design": {"semiconductor": "Ge", "face": "(001)", "contact": "TiSb2"}, "name": "TiSb₂ on Ge(001)", "semiconductor": "Ge", "semiconductor_face": "(001)", "contact": "TiSb2", "contact_structure": "relaxed from COD 8100156", "contact_space_group": "I4/mcm", "spin": "none, so any magnetic order is left out", "terminating_element": null, "segregated_element": null, "method": "Periodic cells of alternating semiconductor and contact, each with two interfaces and its own orientation of the contact, which takes the strain. The learned potential PET-MAD chose each cell's endings and arrangement. Our DFT code then relaxed all but the semiconductor's middle in r²SCAN (PAW, 480 eV). A barrier joins r²SCAN's Fermi level to the bulk's HSE06 band edges through the electrostatic potential in that middle, with spin–orbit coupling in the valence edge. It and the interface energy are means of the cell's two interfaces. The interface energy is against the bulk semiconductor and the strained contact, whose strain energy is the learned potential's, at the chemical potentials given, which are in the middle of any range that is left free, and against the pure element for any added atoms. That with no reservoir has each cell at the potentials that favour it least, of those that the two crystals allow. A relaxation has settled once its forces are under 0.12 eV/Å and the next step promises under 0.03 eV, or once they are under 0.35 eV/Å and two steps have gained under 0.03 eV.", "check_against_measurements": {"summary": "This method failed its comparison with measurements on such contacts. Against published barriers of 12 compound contacts on Si and Ge, half of them sputtered nitrides and most with one reading, it was 0.30 eV off (root mean square). The difference between two contacts was 0.36 eV off, which is worse than the 0.26 eV of predicting none, and had the right sign in only 7 of 18 pairs that differ by 0.2 eV or more. Three of the nitrides, including the worst miss, had an amorphous layer at the interface, which the calculation lacks, but it fails without them too. SiGe and interface energies are unchecked. So these values are this method's, and aren't known to be a real contact's.", "properties": {}}, "known_limit": "In the comparison with measurements, six of the seven contacts on Ge whose electron barriers were calculated under 0.35 eV measure 0.49 to 0.60 eV. So a low calculated electron barrier on Ge, or a high one for holes, is probably not a real contact's.", "notes": ["every interface is clean and at 0 K; the search lets the outer 3 to 4 Å of each crystal mix, which for a reactive metal can take up most or all of the contact, as that may be only 11 Å thick", "the search is short and can miss the lowest arrangement, and the barriers have no image lowering or band bending", "the k-mesh is shifted to leave out the zone's centre, so states at a band's very edge aren't sampled; a negative barrier means that the Fermi level lies in the band, and its size is rough", "VASP supplied the band edges' small steps from the k-mesh to the true extrema, and the spin–orbit shift"], "caution": "Some of these results are doubtful; see the notes after them.", "electron_barrier_eV": 0.68, "hole_barrier_eV": -0.02, "hse06_band_gap_eV": 0.65, "interface_energy_J_per_m2": 0.88, "interface_energy_with_no_reservoir_J_per_m2": 1.16, "values_are": "means over the cells", "cells_without_a_result": 0, "barrier_standard_error_eV": 0.16, "barrier_standard_error_is": "from the difference between a cell's two interfaces", "chemical_potentials_against_the_elements_eV": {"Ge": 0.0, "Ti": -0.63, "Sb": -0.32}, "cells": [{"contact_face": "(110)", "contact_strains_percent": [3.2, -5.3], "area_angstrom2": 80.5, "formula": "Ge85Sb36Ti25", "electron_barrier_eV": 0.64, "hole_barrier_eV": 0.02, "interface_energy_J_per_m2": 0.88, "k_mesh": [6, 2, 1], "largest_force_eV_per_angstrom": 0.094, "relaxation_settled": true, "thickest_mixed_layer_angstrom": 0.0, "contact_atoms": 61, "contact_atoms_over_3.6_angstrom_from_the_semiconductors": 34, "structure_from_the_learned_potential": {"lattice_angstrom": [[4.013, 4.013, 0.0], [-12.04, 8.027, 0.0], [-0.088, 2.895, 39.679]], "species": ["Sb", "Sb", "Sb", "Sb", "Sb", "Sb", "Sb", "Sb", "Sb", "Ti", "Ti", "Ti", "Ti", "Ti", "Ti", "Ge", "Ge", "Ge", "Ge", "Ge", "Ge", "Ge", "Ge", "Ge", "Ge", "Ge", "Ge", "Ge", "Ge", "Ge", "Ge", "Ge", "Ge", "Ge", "Ge", "Ge", "Ge", "Ge", "Ge", "Ge", "Ge", "Ge", "Ge", "Ge", "Ge", "Ge", "Ge", "Ge", "Ge", "Ge", "Ge", "Ge", "Ge", "Ge", "Ge", "Ge", "Ge", "Ge", "Ge", "Ge", "Ge", "Ge", "Ge", "Ge", "Ge", "Ge", "Ge", "Ge", "Ge", "Ge", "Ge", "Ge", "Ge", "Ge", "Ge", "Ge", "Ge", "Ge", "Ge", "Ge", "Ge", "Ge", "Ge", "Ge", "Ge", "Ge", "Ge", "Ge", "Ge", "Ge", "Ge", "Ge", "Ge", "Ge", "Ge", "Ge", "Ge", "Ge", "Ge", "Ge", "Ti", "Ti", "Ti", "Ti", "Ti", "Ti", "Ti", "Sb", "Sb", "Sb", "Sb", "Sb", "Sb", "Sb", "Sb", "Sb", "Sb", "Sb", "Sb", "Ti", "Ti", "Ti", "Ti", "Ti", "Ti", "Sb", "Sb", "Sb", "Sb", "Sb", "Sb", "Sb", "Sb", "Sb", "Sb", "Sb", "Sb", "Ti", "Ti", "Ti", "Ti", "Ti", "Ti", "Sb", "Sb", "Sb"], "cartesian_positions_angstrom": [[1.452, 4.355, -14.904], [-1.431, 3.672, -14.901], [-3.906, 5.794, -14.814], [-8.114, 10.266, -14.819], [-6.786, 4.989, -14.794], [-9.24, 7.062, -14.797], [0.659, 1.341, -13.344], [-0.634, 6.686, -13.346], [-6.006, 8.034, -12.928], [-1.995, 2.008, -12.626], [-3.224, 7.37, -12.425], [-8.786, 8.691, -12.426], [-2.619, 4.709, -12.416], [2.641, 3.319, -12.417], [-8.009, 6.024, -12.302], [0.011, 4.017, -11.962], [-6.702, 10.622, -11.779], [-5.308, 5.44, -11.78], [-0.887, 1.252, -10.407], [-3.115, 2.771, -10.411], [-1.643, 6.22, -10.141], [1.662, 1.822, -10.147], [-6.688, 6.055, -9.779], [-5.351, 10.007, -9.77], [2.121, 3.822, -8.666], [-2.104, 4.218, -8.668], [-9.924, 8.028, -8.509], [-2.102, 8.042, -8.51], [-6.016, 8.029, -8.478], [0.005, 4.017, -7.278], [-7.981, 11.952, -7.131], [-4.046, 4.11, -7.133], [-7.988, 8.116, -7.033], [-4.043, 7.945, -7.037], [-0.002, 2.009, -5.762], [-8.026, 6.022, -5.696], [-8.014, 10.065, -5.613], [0.005, 6.026, -5.763], [-4.023, 5.997, -5.614], [-6.02, 10.033, -4.257], [-2.007, 6.02, -4.257], [-6.02, 6.02, -4.257], [2.007, 2.007, -4.257], [-2.007, 2.007, -4.257], [-10.033, 8.027, -2.838], [-2.007, 8.027, -2.838], [-6.02, 8.027, -2.838], [2.007, 4.013, -2.838], [-2.007, 4.013, -2.838], [-4.013, 8.027, -1.419], [0.0, 4.013, -1.419], [-4.013, 4.013, -1.419], [-8.027, 8.027, -1.419], [4.013, 4.013, -1.419], [-8.027, 6.02, 0.0], [0.0, 6.02, 0.0], [-4.013, 6.02, 0.0], [-8.027, 10.033, 0.0], [0.0, 2.007, 0.0], [-2.007, 6.02, 1.419], [2.007, 2.007, 1.419], [-2.007, 2.007, 1.419], [-6.02, 6.02, 1.419], [-6.02, 10.033, 1.419], [-2.007, 8.027, 2.838], [2.007, 4.013, 2.838], [-2.007, 4.013, 2.838], [-6.02, 8.027, 2.838], [-10.033, 8.027, 2.838], [0.0, 4.013, 4.257], [-8.027, 8.027, 4.257], [4.013, 4.013, 4.257], [-4.013, 4.013, 4.257], [-4.013, 8.027, 4.257], [-0.018, 6.031, 5.681], [-8.068, 10.027, 5.717], [0.027, 1.993, 5.667], [-4.015, 6.022, 5.679], [-7.996, 6.022, 5.683], [-1.991, 2.042, 7.037], [-6.005, 9.935, 7.076], [-2.031, 6.019, 7.127], [-5.992, 6.133, 7.138], [-10.084, 9.968, 7.203], [-2.139, 8.099, 8.436], [1.942, 4.104, 8.47], [-2.075, 3.98, 8.539], [-9.869, 7.825, 8.564], [-6.003, 8.086, 8.736], [-8.044, 11.67, 9.643], [-4.183, 4.001, 9.79], [-3.88, 8.545, 10.147], [-7.989, 7.67, 10.271], [-0.963, 3.876, 10.739], [-3.612, 6.087, 10.879], [1.331, 4.764, 10.894], [0.187, 1.65, 10.912], [-9.196, 9.886, 10.951], [-4.15, 2.875, 12.01], [-5.425, 7.846, 12.293], [-7.555, 6.032, 12.575], [3.278, 3.697, 12.817], [-7.86, 8.77, 12.846], [-1.626, 2.26, 12.855], [-2.828, 7.459, 12.903], [-2.144, 4.899, 12.93], [1.395, 1.621, 13.132], [-10.063, 6.968, 13.52], [-4.846, 5.42, 13.628], [0.533, 4.17, 13.818], [-4.001, 8.641, 15.274], [-6.815, 7.794, 15.274], [-0.323, 1.146, 15.259], [-9.088, 10.002, 15.265], [-1.558, 6.492, 15.311], [-2.715, 3.298, 15.306], [0.572, 4.159, 16.744], [-10.057, 6.947, 16.648], [-4.784, 5.551, 16.744], [-2.096, 4.884, 17.66], [3.29, 3.554, 17.632], [-7.429, 6.237, 17.635], [-1.442, 2.198, 17.68], [-8.069, 8.921, 17.678], [-2.767, 7.566, 17.695], [-4.108, 2.902, 18.603], [1.277, 1.529, 18.552], [-5.425, 8.26, 18.584], [2.026, 4.598, 20.053], [-8.669, 7.304, 20.051], [-3.339, 5.964, 20.06], [-0.842, 3.824, 20.053], [-7.517, 10.53, 20.055], [-6.203, 5.198, 20.062], [1.27, 1.526, 21.532], [-5.43, 8.271, 21.546], [-4.095, 2.89, 21.514], [-1.411, 2.195, 22.415], [-8.1, 8.916, 22.444], [-2.756, 7.599, 22.424], [3.272, 3.542, 22.47], [-7.439, 6.26, 22.48], [-2.085, 4.895, 22.445], [0.588, 4.203, 23.382], [-10.106, 6.921, 23.424], [-4.755, 5.6, 23.385]]}, "structure_relaxed_in_r2scan": {"lattice_angstrom": [[4.013, 4.013, 0.0], [-12.04, 8.027, 0.0], [-0.086, 2.885, 39.635]], "species": ["Sb", "Sb", "Sb", "Sb", "Sb", "Sb", "Sb", "Sb", "Sb", "Ti", "Ti", "Ti", "Ti", "Ti", "Ti", "Ge", "Ge", "Ge", "Ge", "Ge", "Ge", "Ge", "Ge", "Ge", "Ge", "Ge", "Ge", "Ge", "Ge", "Ge", "Ge", "Ge", "Ge", "Ge", "Ge", "Ge", "Ge", "Ge", "Ge", "Ge", "Ge", "Ge", "Ge", "Ge", "Ge", "Ge", "Ge", "Ge", "Ge", "Ge", "Ge", "Ge", "Ge", "Ge", "Ge", "Ge", "Ge", "Ge", "Ge", "Ge", "Ge", "Ge", "Ge", "Ge", "Ge", "Ge", "Ge", "Ge", "Ge", "Ge", "Ge", "Ge", "Ge", "Ge", "Ge", "Ge", "Ge", "Ge", "Ge", "Ge", "Ge", "Ge", "Ge", "Ge", "Ge", "Ge", "Ge", "Ge", "Ge", "Ge", "Ge", "Ge", "Ge", "Ge", "Ge", "Ge", "Ge", "Ge", "Ge", "Ge", "Ti", "Ti", "Ti", "Ti", "Ti", "Ti", "Ti", "Sb", "Sb", "Sb", "Sb", "Sb", "Sb", "Sb", "Sb", "Sb", "Sb", "Sb", "Sb", "Ti", "Ti", "Ti", "Ti", "Ti", "Ti", "Sb", "Sb", "Sb", "Sb", "Sb", "Sb", "Sb", "Sb", "Sb", "Sb", "Sb", "Sb", "Ti", "Ti", "Ti", "Ti", "Ti", "Ti", "Sb", "Sb", "Sb"], "cartesian_positions_angstrom": [[1.437, 4.385, -14.886], [-1.421, 3.639, -14.882], [-3.936, 5.785, -14.78], [-8.091, 10.271, -14.794], [-6.784, 4.928, -14.75], [-9.254, 7.112, -14.761], [0.65, 1.335, -13.319], [-0.635, 6.691, -13.312], [-6.014, 8.025, -12.89], [-1.998, 2.005, -12.583], [-3.233, 7.328, -12.387], [-8.793, 8.725, -12.396], [-2.643, 4.695, -12.409], [2.66, 3.329, -12.416], [-8.021, 6.02, -12.268], [0.009, 4.014, -11.943], [-6.694, 10.641, -11.749], [-5.336, 5.414, -11.739], [-0.863, 1.216, -10.398], [-3.135, 2.791, -10.395], [-1.641, 6.214, -10.138], [1.653, 1.815, -10.14], [-6.73, 6.098, -9.736], [-5.302, 9.957, -9.74], [2.11, 3.805, -8.643], [-2.102, 4.222, -8.643], [-9.929, 8.012, -8.502], [-2.104, 8.043, -8.5], [-6.017, 8.029, -8.426], [0.003, 4.014, -7.256], [-7.984, 11.941, -7.124], [-4.049, 4.113, -7.124], [-8.003, 8.111, -7.01], [-4.032, 7.944, -7.01], [0.004, 2.0, -5.758], [-8.026, 6.02, -5.687], [-8.015, 10.061, -5.598], [-0.002, 6.028, -5.758], [-4.025, 5.993, -5.598], [-6.02, 10.033, -4.257], [-2.007, 6.02, -4.257], [-6.02, 6.02, -4.257], [2.007, 2.007, -4.257], [-2.007, 2.007, -4.257], [-10.033, 8.027, -2.838], [-2.007, 8.027, -2.838], [-6.02, 8.027, -2.838], [2.007, 4.013, -2.838], [-2.007, 4.013, -2.838], [-4.013, 8.027, -1.419], [0.0, 4.013, -1.419], [-4.013, 4.013, -1.419], [-8.027, 8.027, -1.419], [4.013, 4.013, -1.419], [-8.027, 6.02, 0.0], [0.0, 6.02, 0.0], [-4.013, 6.02, 0.0], [-8.027, 10.033, 0.0], [0.0, 2.007, 0.0], [-2.007, 6.02, 1.419], [2.007, 2.007, 1.419], [-2.007, 2.007, 1.419], [-6.02, 6.02, 1.419], [-6.02, 10.033, 1.419], [-2.007, 8.027, 2.838], [2.007, 4.013, 2.838], [-2.007, 4.013, 2.838], [-6.02, 8.027, 2.838], [-10.033, 8.027, 2.838], [0.0, 4.013, 4.257], [-8.027, 8.027, 4.257], [4.013, 4.013, 4.257], [-4.013, 4.013, 4.257], [-4.013, 8.027, 4.257], [-0.019, 6.032, 5.671], [-8.051, 10.032, 5.718], [0.018, 1.993, 5.656], [-4.012, 6.019, 5.665], [-7.999, 6.029, 5.677], [-1.997, 2.047, 7.024], [-5.989, 9.938, 7.092], [-2.029, 6.018, 7.106], [-5.983, 6.154, 7.118], [-10.087, 9.976, 7.18], [-2.139, 8.11, 8.377], [1.967, 4.1, 8.446], [-2.08, 3.988, 8.523], [-9.821, 7.862, 8.551], [-5.952, 8.081, 8.768], [-8.009, 11.665, 9.586], [-4.202, 4.028, 9.74], [-3.786, 8.55, 10.165], [-7.964, 7.715, 10.274], [-0.976, 3.845, 10.73], [-3.663, 6.076, 10.896], [1.294, 4.813, 10.84], [0.139, 1.599, 10.92], [-9.179, 9.926, 10.929], [-4.153, 2.883, 11.948], [-5.412, 7.766, 12.292], [-7.536, 6.021, 12.569], [3.294, 3.664, 12.866], [-7.887, 8.725, 12.834], [-1.642, 2.27, 12.846], [-2.838, 7.45, 12.873], [-2.165, 4.894, 12.952], [1.411, 1.6, 13.078], [-10.068, 6.934, 13.395], [-4.835, 5.423, 13.676], [0.53, 4.159, 13.77], [-4.024, 8.671, 15.274], [-6.835, 7.788, 15.297], [-0.28, 1.128, 15.25], [-9.146, 9.986, 15.256], [-1.548, 6.498, 15.298], [-2.722, 3.3, 15.302], [0.572, 4.176, 16.696], [-10.07, 6.92, 16.584], [-4.79, 5.588, 16.716], [-2.106, 4.895, 17.656], [3.282, 3.55, 17.632], [-7.444, 6.238, 17.657], [-1.429, 2.208, 17.657], [-8.088, 8.912, 17.677], [-2.77, 7.577, 17.686], [-4.103, 2.889, 18.59], [1.274, 1.516, 18.554], [-5.434, 8.276, 18.588], [2.011, 4.622, 20.036], [-8.697, 7.316, 20.073], [-3.369, 5.983, 20.048], [-0.82, 3.806, 20.04], [-7.508, 10.506, 20.055], [-6.191, 5.158, 20.066], [1.272, 1.512, 21.532], [-5.442, 8.278, 21.556], [-4.095, 2.885, 21.49], [-1.403, 2.197, 22.401], [-8.106, 8.908, 22.462], [-2.772, 7.587, 22.416], [3.28, 3.543, 22.464], [-7.453, 6.243, 22.482], [-2.086, 4.892, 22.417], [0.598, 4.208, 23.37], [-10.114, 6.903, 23.523], [-4.769, 5.572, 23.384]]}}, {"contact_face": "(001)", "contact_strains_percent": [-5.2, -5.2], "area_angstrom2": 80.5, "formula": "Ge79Sb32Ti18", "electron_barrier_eV": 0.72, "hole_barrier_eV": -0.07, "interface_energy_J_per_m2": 0.88, "rough_electron_barriers_at_the_semiconductors_upper_and_lower_faces_from_the_field_in_its_middle_eV": [1.03, 0.4], "k_mesh": [4, 4, 1], "largest_force_eV_per_angstrom": 0.082, "relaxation_settled": true, "thickest_mixed_layer_angstrom": 1.1, "contact_atoms": 50, "contact_atoms_over_3.6_angstrom_from_the_semiconductors": 33, "structure_from_the_learned_potential": {"lattice_angstrom": [[4.013, 8.027, 0.0], [-8.027, 4.013, 0.0], [4.814, 0.072, 35.879]], "species": ["Ti", "Ti", "Ti", "Ti", "Sb", "Sb", "Sb", "Sb", "Sb", "Sb", "Sb", "Sb", "Ti", "Ti", "Ti", "Ti", "Ge", "Ge", "Ge", "Ge", "Ge", "Ti", "Ge", "Ge", "Ge", "Ge", "Ge", "Ge", "Ge", "Ge", "Ge", "Ge", "Ge", "Ge", "Ge", "Ge", "Ge", "Ge", "Ge", "Ge", "Ge", "Ge", "Ge", "Ge", "Ge", "Ge", "Ge", "Ge", "Ge", "Ge", "Ge", "Ge", "Ge", "Ge", "Ge", "Ge", "Ge", "Ge", "Ge", "Ge", "Ge", "Ge", "Ge", "Ge", "Ge", "Ge", "Ge", "Ge", "Ge", "Ge", "Ge", "Ge", "Ge", "Ge", "Ge", "Ge", "Ge", "Ge", "Ge", "Ge", "Ge", "Ge", "Ge", "Ge", "Ge", "Ge", "Ge", "Ge", "Ge", "Ge", "Ge", "Ge", "Ge", "Ge", "Ge", "Ge", "Ti", "Sb", "Sb", "Sb", "Sb", "Sb", "Sb", "Sb", "Sb", "Ti", "Ti", "Ti", "Ti", "Sb", "Sb", "Sb", "Sb", "Sb", "Sb", "Sb", "Sb", "Ti", "Ti", "Ti", "Ti", "Sb", "Sb", "Sb", "Sb", "Sb", "Sb", "Sb", "Sb"], "cartesian_positions_angstrom": [[-0.695, 8.007, -14.35], [3.189, 6.06, -14.332], [1.078, 1.846, -14.272], [-2.781, 3.801, -14.273], [-2.551, 6.306, -13.162], [-5.113, 7.52, -13.119], [-2.404, 9.781, -13.03], [-5.196, 4.214, -12.692], [0.896, 6.245, -12.541], [-0.345, 3.716, -12.476], [3.571, 8.285, -12.221], [0.939, 9.601, -12.201], [-1.328, 7.969, -11.241], [-4.552, 9.491, -11.247], [-2.8, 4.354, -11.151], [-6.444, 6.074, -10.896], [-3.849, 6.92, -10.675], [-2.317, 10.054, -9.892], [-0.998, 2.164, -10.003], [1.45, 6.083, -9.693], [-1.066, 5.953, -9.69], [-3.605, 2.125, -9.489], [-6.036, 4.283, -8.838], [-6.005, 7.75, -8.813], [1.979, 8.167, -8.49], [-1.826, 8.026, -8.432], [-1.996, 4.051, -8.425], [-4.136, 4.064, -7.165], [-4.03, 7.992, -7.243], [-7.952, 4.004, -7.19], [0.115, 3.964, -7.108], [0.076, 8.125, -6.934], [-0.01, 10.147, -5.626], [-4.017, 6.056, -5.704], [-4.014, 10.008, -5.75], [0.006, 1.959, -5.688], [0.019, 5.998, -5.671], [2.007, 6.02, -4.257], [-2.007, 2.007, -4.257], [-2.007, 6.02, -4.257], [-2.007, 10.033, -4.257], [-6.02, 6.02, -4.257], [2.007, 8.027, -2.838], [-2.007, 4.013, -2.838], [-2.007, 8.027, -2.838], [-6.02, 4.013, -2.838], [-6.02, 8.027, -2.838], [-4.013, 8.027, -1.419], [0.0, 0.0, -1.419], [0.0, 4.013, -1.419], [0.0, 8.027, -1.419], [-4.013, 4.013, -1.419], [-4.013, 10.033, 0.0], [0.0, 2.007, 0.0], [0.0, 6.02, 0.0], [0.0, 10.033, 0.0], [-4.013, 6.02, 0.0], [-2.007, 6.02, 1.419], [-2.007, 10.033, 1.419], [-6.02, 6.02, 1.419], [2.007, 6.02, 1.419], [-2.007, 2.007, 1.419], [-2.007, 8.027, 2.838], [-6.02, 4.013, 2.838], [-6.02, 8.027, 2.838], [2.007, 8.027, 2.838], [-2.007, 4.013, 2.838], [0.0, 4.013, 4.257], [0.0, 8.027, 4.257], [-4.013, 4.013, 4.257], [-4.013, 8.027, 4.257], [0.0, 0.0, 4.257], [-0.032, 6.03, 5.692], [-0.004, 10.033, 5.682], [-3.987, 6.009, 5.692], [-4.009, 10.039, 5.68], [-0.011, 2.0, 5.679], [1.993, 6.124, 7.066], [-6.015, 5.913, 7.066], [-2.002, 9.959, 7.116], [-2.02, 2.075, 7.115], [-2.011, 6.017, 7.193], [-6.026, 8.025, 8.285], [-5.974, 3.894, 8.567], [1.944, 8.141, 8.567], [-2.094, 4.014, 8.654], [-1.935, 8.017, 8.654], [0.088, 3.966, 9.801], [-4.118, 8.061, 9.804], [-4.022, 12.034, 9.939], [-4.074, 3.816, 10.2], [0.041, 8.214, 10.202], [0.705, 5.965, 11.054], [-4.731, 6.062, 11.06], [0.775, 2.021, 11.125], [-4.8, 10.007, 11.127], [-0.007, 10.029, 12.233], [-2.292, 3.696, 13.538], [-1.728, 8.337, 13.551], [1.677, 8.335, 13.661], [-5.7, 3.691, 13.674], [0.4, 5.759, 13.684], [0.221, 2.382, 13.692], [-4.419, 6.264, 13.69], [-4.248, 9.652, 13.693], [-2.008, 6.011, 15.176], [-6.025, 8.023, 15.24], [-4.024, 12.035, 15.263], [0.001, 10.028, 15.324], [-6.259, 5.642, 16.823], [-0.254, 7.622, 16.816], [-0.381, 4.252, 16.807], [-2.403, 10.264, 16.832], [-3.635, 7.777, 16.79], [-1.618, 1.756, 16.845], [2.235, 6.388, 16.834], [-3.768, 4.407, 16.809], [-6.003, 8.018, 18.431], [-0.017, 10.021, 18.406], [-2.022, 6.031, 18.404], [-4.015, 12.023, 18.438], [-2.248, 3.637, 19.926], [-4.24, 9.623, 20.031], [-4.401, 6.233, 19.963], [1.61, 8.256, 19.969], [0.356, 5.73, 19.971], [-5.627, 3.783, 19.943], [-1.786, 8.393, 20.03], [0.246, 2.394, 19.948]]}, "structure_relaxed_in_r2scan": {"lattice_angstrom": [[4.013, 8.027, 0.0], [-8.027, 4.013, 0.0], [4.836, 0.073, 35.904]], "species": ["Ti", "Ti", "Ti", "Ti", "Sb", "Sb", "Sb", "Sb", "Sb", "Sb", "Sb", "Sb", "Ti", "Ti", "Ti", "Ti", "Ge", "Ge", "Ge", "Ge", "Ge", "Ti", "Ge", "Ge", "Ge", "Ge", "Ge", "Ge", "Ge", "Ge", "Ge", "Ge", "Ge", "Ge", "Ge", "Ge", "Ge", "Ge", "Ge", "Ge", "Ge", "Ge", "Ge", "Ge", "Ge", "Ge", "Ge", "Ge", "Ge", "Ge", "Ge", "Ge", "Ge", "Ge", "Ge", "Ge", "Ge", "Ge", "Ge", "Ge", "Ge", "Ge", "Ge", "Ge", "Ge", "Ge", "Ge", "Ge", "Ge", "Ge", "Ge", "Ge", "Ge", "Ge", "Ge", "Ge", "Ge", "Ge", "Ge", "Ge", "Ge", "Ge", "Ge", "Ge", "Ge", "Ge", "Ge", "Ge", "Ge", "Ge", "Ge", "Ge", "Ge", "Ge", "Ge", "Ge", "Ti", "Sb", "Sb", "Sb", "Sb", "Sb", "Sb", "Sb", "Sb", "Ti", "Ti", "Ti", "Ti", "Sb", "Sb", "Sb", "Sb", "Sb", "Sb", "Sb", "Sb", "Ti", "Ti", "Ti", "Ti", "Sb", "Sb", "Sb", "Sb", "Sb", "Sb", "Sb", "Sb"], "cartesian_positions_angstrom": [[-0.708, 8.01, -14.35], [3.132, 6.049, -14.337], [1.052, 1.839, -14.235], [-2.807, 3.794, -14.25], [-2.563, 6.302, -13.144], [-5.154, 7.53, -13.056], [-2.463, 9.757, -13.047], [-5.223, 4.198, -12.658], [0.886, 6.239, -12.525], [-0.395, 3.702, -12.47], [3.54, 8.256, -12.211], [0.9, 9.597, -12.187], [-1.335, 7.992, -11.242], [-4.589, 9.45, -11.152], [-2.826, 4.325, -11.15], [-6.473, 6.039, -10.874], [-3.855, 6.876, -10.622], [-2.325, 10.02, -9.887], [-0.978, 2.193, -9.968], [1.373, 6.158, -9.71], [-1.152, 5.99, -9.663], [-3.651, 2.129, -9.5], [-6.035, 4.243, -8.848], [-5.973, 7.763, -8.852], [1.993, 8.208, -8.487], [-1.815, 8.035, -8.385], [-2.011, 4.047, -8.424], [-4.142, 4.04, -7.147], [-4.037, 8.006, -7.231], [-7.938, 3.998, -7.186], [0.131, 3.985, -7.133], [0.112, 8.09, -6.907], [-0.007, 10.124, -5.619], [-4.019, 6.057, -5.703], [-4.013, 10.012, -5.739], [0.015, 1.971, -5.701], [0.021, 5.981, -5.654], [2.007, 6.02, -4.257], [-2.007, 2.007, -4.257], [-2.007, 6.02, -4.257], [-2.007, 10.033, -4.257], [-6.02, 6.02, -4.257], [2.007, 8.027, -2.838], [-2.007, 4.013, -2.838], [-2.007, 8.027, -2.838], [-6.02, 4.013, -2.838], [-6.02, 8.027, -2.838], [-4.013, 8.027, -1.419], [0.0, 0.0, -1.419], [0.0, 4.013, -1.419], [0.0, 8.027, -1.419], [-4.013, 4.013, -1.419], [-4.013, 10.033, 0.0], [0.0, 2.007, 0.0], [0.0, 6.02, 0.0], [0.0, 10.033, 0.0], [-4.013, 6.02, 0.0], [-2.007, 6.02, 1.419], [-2.007, 10.033, 1.419], [-6.02, 6.02, 1.419], [2.007, 6.02, 1.419], [-2.007, 2.007, 1.419], [-2.007, 8.027, 2.838], [-6.02, 4.013, 2.838], [-6.02, 8.027, 2.838], [2.007, 8.027, 2.838], [-2.007, 4.013, 2.838], [0.0, 4.013, 4.257], [0.0, 8.027, 4.257], [-4.013, 4.013, 4.257], [-4.013, 8.027, 4.257], [0.0, 0.0, 4.257], [-0.031, 6.03, 5.687], [-0.003, 10.033, 5.671], [-3.988, 6.01, 5.687], [-4.009, 10.04, 5.678], [-0.009, 1.999, 5.678], [1.99, 6.125, 7.063], [-6.01, 5.915, 7.062], [-1.996, 9.964, 7.1], [-2.023, 2.075, 7.099], [-2.01, 6.019, 7.179], [-6.025, 8.026, 8.266], [-5.974, 3.892, 8.547], [1.95, 8.147, 8.548], [-2.101, 4.016, 8.628], [-1.923, 8.022, 8.628], [0.08, 3.975, 9.774], [-4.104, 8.06, 9.774], [-4.019, 12.039, 9.918], [-4.072, 3.806, 10.187], [0.046, 8.235, 10.19], [0.717, 5.982, 10.99], [-4.74, 6.057, 10.994], [0.769, 2.03, 11.078], [-4.793, 10.006, 11.076], [-0.004, 10.037, 12.243], [-2.285, 3.701, 13.546], [-1.74, 8.338, 13.538], [1.705, 8.337, 13.647], [-5.73, 3.697, 13.644], [0.419, 5.779, 13.604], [0.23, 2.394, 13.647], [-4.441, 6.259, 13.611], [-4.255, 9.641, 13.643], [-2.002, 6.02, 15.112], [-6.03, 8.03, 15.213], [-4.023, 12.033, 15.222], [-0.008, 10.022, 15.385], [-6.27, 5.652, 16.806], [-0.256, 7.617, 16.822], [-0.377, 4.26, 16.802], [-2.415, 10.264, 16.845], [-3.646, 7.773, 16.782], [-1.611, 1.76, 16.852], [2.244, 6.378, 16.843], [-3.766, 4.413, 16.775], [-6.01, 8.01, 18.471], [-0.009, 10.03, 18.449], [-2.025, 6.024, 18.4], [-4.019, 12.033, 18.448], [-2.263, 3.637, 19.994], [-4.248, 9.63, 20.043], [-4.39, 6.245, 20.016], [1.613, 8.256, 19.991], [0.341, 5.719, 20.032], [-5.634, 3.785, 19.96], [-1.782, 8.384, 20.037], [0.245, 2.387, 20.011]]}}], "notes_on_the_results": {"notes": ["at hole barriers under 0.02 eV the Fermi level is inside r²SCAN's own valence band, whose holes may hold the barrier up", "the search could add or remove atoms at the chemical potentials given, as if from a reservoir, and the interface energy includes what that gained; had the two crystals been their only source, with pure elements left over, the same cells would give 1.16 J/m², or less if those elements reacted in turn"]}, "run_times": ["structure search with the learned potential PET-MAD, 3 runs (129 to 146 atoms): 389 to 677 s each on 16 vCPUs (AMD EPYC, Intel Xeon).", "r²SCAN relaxation in our DFT code, 2 runs (129 to 146 atoms): 304 to 356 s each on 16 vCPUs (AMD EPYC, Intel Xeon).", "r²SCAN single point in our DFT code (146 atoms): 327 s on 60 vCPUs (AMD EPYC).", "r²SCAN single point in our DFT code (129 atoms): 115 s on 60 vCPUs (AMD EPYC)."]}